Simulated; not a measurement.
{"series": "the reactions of one O vacancy (at O74, a vacancy of O) in a stack of amorphous Al₂O₃ on amorphous InGa₃Zn₂O₈, by the reagent", "what_changes": "the reagent", "about": "These values are gathered from the members' own records, and the series may have further members that aren't given here. A pair of members is compared in the methods that have both. The methods disagree on it if two put it in opposite orders, each by more than any stated margin, and it's otherwise too close to tell if one is within that margin. Signs are counted likewise. A percentage is null where the mean size is within the margin. Agreement between methods doesn't show that they're right.", "quantities": [{"quantity": "the barrier from the start, in eV", "methods_and_checks": [{"for": ["H that leaves", "a proton that strips its H"], "about": "Plane-wave PAW DFT, with waves that fade out about a cutoff of 510 eV and end at 561, the one k-point (¼, ¼, ¼) and 0.01 eV of Gaussian smearing. A learned potential proposed each route, and r²SCAN and HSE06 each relaxed its ends and its elastic band, unless a member's note says otherwise. The other hybrids are single points on HSE06's path, and the other functionals on r²SCAN's. Each member has its own lowest route, so the partner atoms can differ, as well as what the series changes. A route has a start and an end. Each is this route's own local minimum, with the reactants or the products side by side, and their lowest form can lie well under it. Against 10 measured activation energies of H₂'s reaction with dangling bonds and of the H's loss, with zero-point terms, HSE06 was 0.35 eV off on average (16% of their size). That missed our marks, but beat predicting no change between like cases. The others' mean misses were: HISS 0.36 eV (17%), r²SCAN 0.39 eV (18%). At the Si and Ge of a channel, its barriers counted from H₂ in the gas were on average 0.33 eV too low (21%), and its energies to free an H atom 0.48 eV too high (18%). Some of the measured barriers count from H₂ dissolved in the oxide, which could move that first error by 0.1 eV (6%) either way. Those are all in Si, SiGe, SiC or SiO₂, and no other material's, passivant's or step's energy was checked."}, {"for": ["H₂"], "about": "Plane-wave PAW DFT, with waves that fade out about a cutoff of 510 eV and end at 561, the one k-point (¼, ¼, ¼) and 0.01 eV of Gaussian smearing. A learned potential proposed each route, and r²SCAN and HSE06 each relaxed its ends and its elastic band, unless a member's note says otherwise. The other hybrids are single points on HSE06's path, and the other functionals on r²SCAN's. Each member has its own lowest route, so the partner atoms can differ, as well as what the series changes. A route has a start and an end. Each is this route's own local minimum, with the reactants or the products side by side, and their lowest form can lie well under it. A site alone was relaxed once from the clean stack's structure, with no search for lower forms. Against 10 measured activation energies of H₂'s reaction with dangling bonds and of the H's loss, with zero-point terms, HSE06 was 0.35 eV off on average (16% of their size). That missed our marks, but beat predicting no change between like cases. The others' mean misses were: HISS 0.36 eV (17%), r²SCAN 0.39 eV (18%). At the Si and Ge of a channel, its barriers counted from H₂ in the gas were on average 0.33 eV too low (21%), and its energies to free an H atom 0.48 eV too high (18%). Some of the measured barriers count from H₂ dissolved in the oxide, which could move that first error by 0.1 eV (6%) either way. Those are all in Si, SiGe, SiC or SiO₂, and no other material's, passivant's or step's energy was checked."}], "members": [{"member": "H that leaves", "note": "The step is H in the O vacancy → the vacancy + H on a nearby anion, in a cell of charge +1. In r²SCAN another route's end, with the products placed otherwise, lies 0.15 eV under this one's, so the barrier from there is that much higher. The two paths differ in whether Al168–O250 changes, so some of the functionals' spread may come from that.", "HISS": 1.16, "r²SCAN": 0.9}, {"member": "H₂", "note": "The step is the O vacancy + H₂ → 2 H on its cations. The two paths differ in whether Zn53–O253 changes, so some of the functionals' spread may come from that.", "HSE06": 1.1, "HISS": 1.16, "r²SCAN": 1.05, "r²SCAN+rVV10": 1.05, "RPBE": 1.13}, {"member": "a proton that strips its H", "note": "The step is H in the O vacancy + H on a nearby anion → the vacancy + H₂, in a cell of charge +2. In HSE06 and r²SCAN an atom over 5 Å away moves by over 0.4 Å between the ends, so the energies may include a change in the stack itself. The two paths differ in whether Ga39–O72 changes, so some of the functionals' spread may come from that."}]}, {"quantity": "the reverse barrier, in eV", "methods_and_checks": [{"for": ["H that leaves", "a proton that strips its H"], "about": "Plane-wave PAW DFT, with waves that fade out about a cutoff of 510 eV and end at 561, the one k-point (¼, ¼, ¼) and 0.01 eV of Gaussian smearing. A learned potential proposed each route, and r²SCAN and HSE06 each relaxed its ends and its elastic band, unless a member's note says otherwise. The other hybrids are single points on HSE06's path, and the other functionals on r²SCAN's. Each member has its own lowest route, so the partner atoms can differ, as well as what the series changes. A route has a start and an end. Each is this route's own local minimum, with the reactants or the products side by side, and their lowest form can lie well under it. Against 10 measured activation energies of H₂'s reaction with dangling bonds and of the H's loss, with zero-point terms, HSE06 was 0.35 eV off on average (16% of their size). That missed our marks, but beat predicting no change between like cases. The others' mean misses were: HISS 0.36 eV (17%), r²SCAN 0.39 eV (18%). At the Si and Ge of a channel, its barriers counted from H₂ in the gas were on average 0.33 eV too low (21%), and its energies to free an H atom 0.48 eV too high (18%). Some of the measured barriers count from H₂ dissolved in the oxide, which could move that first error by 0.1 eV (6%) either way. Those are all in Si, SiGe, SiC or SiO₂, and no other material's, passivant's or step's energy was checked."}, {"for": ["H₂"], "about": "Plane-wave PAW DFT, with waves that fade out about a cutoff of 510 eV and end at 561, the one k-point (¼, ¼, ¼) and 0.01 eV of Gaussian smearing. A learned potential proposed each route, and r²SCAN and HSE06 each relaxed its ends and its elastic band, unless a member's note says otherwise. The other hybrids are single points on HSE06's path, and the other functionals on r²SCAN's. Each member has its own lowest route, so the partner atoms can differ, as well as what the series changes. A route has a start and an end. Each is this route's own local minimum, with the reactants or the products side by side, and their lowest form can lie well under it. A site alone was relaxed once from the clean stack's structure, with no search for lower forms. Against 10 measured activation energies of H₂'s reaction with dangling bonds and of the H's loss, with zero-point terms, HSE06 was 0.35 eV off on average (16% of their size). That missed our marks, but beat predicting no change between like cases. The others' mean misses were: HISS 0.36 eV (17%), r²SCAN 0.39 eV (18%). At the Si and Ge of a channel, its barriers counted from H₂ in the gas were on average 0.33 eV too low (21%), and its energies to free an H atom 0.48 eV too high (18%). Some of the measured barriers count from H₂ dissolved in the oxide, which could move that first error by 0.1 eV (6%) either way. Those are all in Si, SiGe, SiC or SiO₂, and no other material's, passivant's or step's energy was checked."}], "members": [{"member": "H that leaves", "note": "The step is H in the O vacancy → the vacancy + H on a nearby anion, in a cell of charge +1. In r²SCAN another route's end, with the products placed otherwise, lies 0.15 eV under this one's, so the barrier from there is that much higher. The two paths differ in whether Al168–O250 changes, so some of the functionals' spread may come from that.", "HSE06": 0.92, "HISS": 0.94, "r²SCAN": 0.8}, {"member": "H₂", "note": "The step is the O vacancy + H₂ → 2 H on its cations. The two paths differ in whether Zn53–O253 changes, so some of the functionals' spread may come from that.", "HSE06": 1.28, "HISS": 1.47, "r²SCAN": 1.16, "RPBE": 0.94}, {"member": "a proton that strips its H", "note": "The step is H in the O vacancy + H on a nearby anion → the vacancy + H₂, in a cell of charge +2. In HSE06 and r²SCAN an atom over 5 Å away moves by over 0.4 Å between the ends, so the energies may include a change in the stack itself. The two paths differ in whether Ga39–O72 changes, so some of the functionals' spread may come from that.", "HSE06": 0.2, "HISS": 0.26, "r²SCAN": 0.21}]}, {"quantity": "the reaction energy, in eV", "methods_and_checks": [{"for": ["H that leaves", "a proton that strips its H"], "about": "Plane-wave PAW DFT, with waves that fade out about a cutoff of 510 eV and end at 561, the one k-point (¼, ¼, ¼) and 0.01 eV of Gaussian smearing. A learned potential proposed each route, and r²SCAN and HSE06 each relaxed its ends and its elastic band, unless a member's note says otherwise. The other hybrids are single points on HSE06's path, and the other functionals on r²SCAN's. Each member has its own lowest route, so the partner atoms can differ, as well as what the series changes. A route has a start and an end. Each is this route's own local minimum, with the reactants or the products side by side, and their lowest form can lie well under it. Against 10 measured activation energies of H₂'s reaction with dangling bonds and of the H's loss, with zero-point terms, HSE06 was 0.35 eV off on average (16% of their size). That missed our marks, but beat predicting no change between like cases. The others' mean misses were: HISS 0.36 eV (17%), r²SCAN 0.39 eV (18%). At the Si and Ge of a channel, its barriers counted from H₂ in the gas were on average 0.33 eV too low (21%), and its energies to free an H atom 0.48 eV too high (18%). Some of the measured barriers count from H₂ dissolved in the oxide, which could move that first error by 0.1 eV (6%) either way. Those are all in Si, SiGe, SiC or SiO₂, and no other material's, passivant's or step's energy was checked."}, {"for": ["H₂"], "about": "Plane-wave PAW DFT, with waves that fade out about a cutoff of 510 eV and end at 561, the one k-point (¼, ¼, ¼) and 0.01 eV of Gaussian smearing. A learned potential proposed each route, and r²SCAN and HSE06 each relaxed its ends and its elastic band, unless a member's note says otherwise. The other hybrids are single points on HSE06's path, and the other functionals on r²SCAN's. Each member has its own lowest route, so the partner atoms can differ, as well as what the series changes. A route has a start and an end. Each is this route's own local minimum, with the reactants or the products side by side, and their lowest form can lie well under it. A site alone was relaxed once from the clean stack's structure, with no search for lower forms. Against 10 measured activation energies of H₂'s reaction with dangling bonds and of the H's loss, with zero-point terms, HSE06 was 0.35 eV off on average (16% of their size). That missed our marks, but beat predicting no change between like cases. The others' mean misses were: HISS 0.36 eV (17%), r²SCAN 0.39 eV (18%). At the Si and Ge of a channel, its barriers counted from H₂ in the gas were on average 0.33 eV too low (21%), and its energies to free an H atom 0.48 eV too high (18%). Some of the measured barriers count from H₂ dissolved in the oxide, which could move that first error by 0.1 eV (6%) either way. Those are all in Si, SiGe, SiC or SiO₂, and no other material's, passivant's or step's energy was checked."}], "members": [{"member": "H that leaves", "note": "The step is H in the O vacancy → the vacancy + H on a nearby anion, in a cell of charge +1. In r²SCAN another route's end, with the products placed otherwise, lies 0.15 eV under this one's, so the barrier from there is that much higher. The two paths differ in whether Al168–O250 changes, so some of the functionals' spread may come from that.", "HSE06": 0.01, "HISS": 0.22, "r²SCAN": 0.1}, {"member": "H₂", "note": "The step is the O vacancy + H₂ → 2 H on its cations. The two paths differ in whether Zn53–O253 changes, so some of the functionals' spread may come from that.", "HSE06": -0.18, "HISS": -0.31, "r²SCAN": -0.12, "r²SCAN+rVV10": -0.1, "RPBE": 0.19}, {"member": "a proton that strips its H", "note": "The step is H in the O vacancy + H on a nearby anion → the vacancy + H₂, in a cell of charge +2. In HSE06 and r²SCAN an atom over 5 Å away moves by over 0.4 Å between the ends, so the energies may include a change in the stack itself. The two paths differ in whether Ga39–O72 changes, so some of the functionals' spread may come from that."}]}]}